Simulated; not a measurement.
{"formula": "AgSO4", "space_group": "I-4", "property": "effective masses", "method": {"name": "r²SCAN without spin–orbit coupling or phonons, as the bare bands' conductivity masses, averaged over each edge's carriers at 300 K", "program": "The DFT code and BoltzTraP2 26.3.1"}, "notes": ["A carrier's mass is the harmonic mean over directions.", "The distance to the next band is the least at one k-point, among the states within 0.1 eV of the edge.", "The moments are held in their order, which a real crystal may have lost at 300 K. Another order, even of nearly the same energy, can halve or double a heavy mass.", "Values are capped at 50 mₑ. A heavier mass is only rough, and the interpolation's noise can make it far too light.", "The remaining notes are on the crystal's structure and ground state.", "r²SCAN can choose the wrong magnetic order, or give one to a crystal that really has none."], "caution": "Some of these results are doubtful; see the notes after them.", "values": {"electron_mass_mₑ": 5.5, "electron_masses_by_direction_mₑ": {"in the ab plane": 3.8, "along c": "over 50"}, "electron_density_of_states_mass_mₑ": 6.1, "effective_density_of_conduction_states_at_300_K_per_cm3": 3.8e+20, "distance_to_the_next_conduction_band_of_its_spin_eV": "over 5", "hole_mass_mₑ": 7.4, "hole_masses_by_direction_mₑ": {"in the ab plane": 12, "along c": 4.3}, "hole_density_of_states_mass_mₑ": 8.6, "effective_density_of_valence_states_at_300_K_per_cm3": 6.3e+20, "distance_to_the_next_valence_band_of_its_spin_eV": 0.52}, "structure": {"cell": {"a": 5.907, "c": 4.637}, "sites": [["Ag", "2a", 0, 0, 0], ["S", "2c", 0, 0.5, 0.25], ["O", "8g", 0.13, 0.3388, 0.0688]], "relaxed_in": "r²SCAN", "starting_structure": "a calculated one from the Alexandria database"}, "ground_state": {"method": "r²SCAN", "program": "dft", "energy_above_hull_meV_per_atom": 20, "magnetic_order": "antiferromagnetic"}, "notes_on_the_results": {"notes": ["Electrons: 3.78 mₑ in the ab plane and 59 along c, with a harmonic mean of 5.50. Their density-of-states mass, with all bands and valleys, is 6.08 mₑ. At the edge's own wavevector, the next band of its spin lies 6.14 eV higher. Among the states within 0.1 eV of the edge, that vertical distance falls to about 5.22 eV.", "The gap of these bands, 0.59 eV, is well under HSE06's, 1.90, so their edges may be other states than the real ones, or have other shapes.", "The magnetic cell is twice as large as the crystal's primitive cell. That folds the bands, so the next band can be the same one, brought from another wavevector.", "The remaining notes are on the crystal's structure and ground state.", "The crystal lies 20 meV per atom above another structure of this formula, one from the Materials Project in space group C2/c.", "Another structure of this formula, one from the Materials Project in space group P-1, lies 15 meV per atom below the crystal.", "Without a U, the gap in r²SCAN of a compound with moments on an open d shell can be several times too narrow."], "on_the_method": {"known_error": "We have no test on magnets or on bands as narrow as its electrons' and holes', whose masses depend strongly on the functional, and whose real carriers often hop as small polarons."}}, "run_times": {"this_property": ["r²SCAN single point with band energies, 5 runs (12 atoms, 648 k-points, spin-polarised): from 17 s (bands at 49 k-points) to 30 s (bands at 320 k-points) on 16 vCPUs (AMD EPYC), summing to 2.0 min.", "BoltzTraP2, band interpolation and Boltzmann transport (12 atoms, 4 bands, 305 irreducible k-points): 4 s on 4 vCPUs (Intel Xeon).", "Together these used 33 vCPU-minutes."]}}